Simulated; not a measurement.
{"about": "The threshold displacement energy is the least kinetic energy that one atom of a crystal has to be given for a defect to be left behind. It decides which ions and electrons damage the crystal in plasma etching, ion implantation and electron microscopy, and it depends strongly on the direction of the kick.", "case": "P, bonded to 4 In, in InP (zinc blende structure), kicked in one direction (random direction 5, along [0.75 0.4 1], 54° from pointing at a bonded neighbour)", "series": ["Displacing P, bonded to 4 In, in InP (zinc blende structure), as the kick's direction (indexed in cubic axes) changes", "Displacing an atom X, bonded to 4 A, in crystals AX of the zinc blende structure, with the kick's direction fixed (random direction 5, along [0.75 0.4 1], 54° from pointing at a bonded neighbour), as the crystal changes"], "method": "Born–Oppenheimer molecular dynamics in r²SCAN, in VASP (plane waves to 300 eV, the PAW files In_d_GW, P, one mean-value k-point, no spin, and Gaussian smearing of 0.1 eV), in a cell of 144 atoms at the lattice constants of r²SCAN. One atom of the relaxed crystal is given the kick, and our own velocity Verlet integrator moves the atoms on VASP's forces. Friction on the half of the atoms that lie farthest from the kick stands in for the rest of the crystal. A trajectory ends once every atom is back on a site of its own element, though not necessarily its first one, or once the damage has stopped changing. What is left is then relaxed, and counts as damage if an atom is still out of place and the cell lies over 0.5 eV above the perfect one. The kick is raised in strides of 20%, or more while no atom gets far, and the first stride that leaves damage is halved. Where an atom first went over 1.8 bonds and came back, at under two thirds of the threshold, the kicks 9.5% on either side are tried too.", "limits": "The nuclei are classical and start at rest, with no thermal or zero-point motion, which would blur the threshold. The electrons stay in their lowest state without spin, so excited states and doping play no part. The cell as a whole is neutral, though a vacancy and an interstitial in it can take opposite charges. Damage counts as lasting if it's still there at the end, however small the barrier to its healing, so much of it may not survive at room temperature. A stronger kick doesn't always leave more damage, and a narrow window of damage can be missed between the kicks that were tried, or below them.", "tests_of_the_method": "The cell's size, the friction and the rules for ending a trajectory were tested without DFT, on 180 thresholds in eight classical models of Si, diamond, SiC, GaN, CdTe, quartz and MgO, against longer runs in cells of about 4,000 atoms with no friction, and with the damage relaxed in both. Of the thresholds for any damage, 60% were the same and 86% within 20%, but 8% differed by over a factor of 1.5, and those for a vacancy and an interstitial did about as well. In the same models a search in steps of 9.5% found a lower window of damage in a tenth of the cases, a median 30% lower. The PAW files' errors at short range are from two free atoms' energy in r²SCAN, in VASP at 400 eV, less that with all electrons, in PySCF. Of 24 relaxed vacancy–interstitial pairs that were drawn at random (in Al2O3, AlN, GaAs, Ge, MgO, Si3N4, SiC, SiGe, SiO2), and run for 0.5 ps at about 250 K, 24 lasted. ", "lab_check": "In tetrahedral semiconductors this method passed its check against measurements. It sets r²SCAN's least threshold for a vacancy and an interstitial, over 10 to 16 directions, against one study's least threshold for each atom, as measured by irradiation with electrons: Si in Si, 10.4 against 12.9 eV (−19%, Loferski and Rappaport, Phys. Rev. 111, 432 (1958)); Ge in Ge, 9.52 against 14.5 eV (−34%, Loferski and Rappaport, Phys. Rev. 111, 432 (1958)); C in diamond, 31.1 against 35 eV (−11%, Phys. Rev. B 14, 3690 (1976)); C in SiC (3C), 18 against 21 eV (−14%, Limoge, C. R. Physique 9, 370 (2008)); As in GaAs, 10.4 against 10 eV (+4%, Barry et al., IEEE Trans. Nucl. Sci. 37, 1726 (1990)); P in InP, 10.4 against 8 eV (+30%, Massarani and Bourgoin, Phys. Rev. B 34, 2470 (1986)); Ga in GaN, 23.7 against 19 eV (+25%, IEEE Trans. Nucl. Sci. (2002)). The median error is 19%, against a pass mark of 25%. Of the 13 pairs whose measured values differ by a factor of 1.5 or more, 11 are in the right order, against a mark of 80%, and the error in their log ratios is 32% of those ratios' size, against a mark of 50%. Our rule for an empty site was changed after InP's first results had been seen. That is 7 of the 14 atoms that were planned, and the rest were left out for their cost and their little use in chips. Indium in InP wasn't among them, as its two measurements disagree (3 to 4 eV, and 6.7), but our 10.4 eV is at least 55% over both, and with 6.7 the pairs' order would just miss its mark. Our damage may be among any element and has to last only a picosecond or less, whereas a measurement is put down to one element, and sees only defects that last far longer.", "crystal_in_r²SCAN": {"name": "InP (zinc blende structure)", "axes_in_which_directions_are_indexed_Å": {"a": [5.902, 0.0, 0.0], "b": [0.0, 5.902, 0.0], "c": [0.0, 0.0, 5.902]}, "volume_per_atom_Å³": 25.7, "masses_Da": {"In": 114.82, "P": 30.97}, "shortest_distance_between_the_supercell's_images_Å": 17.2, "the_struck_atom's_bonds_Å": {"In": [2.56, 2.56, 2.56, 2.56]}, "the_struck_atom's_Bader_charge": -0.93, "mean_Bader_charges": {"In": 0.93, "P": -0.93}}, "direction": {"name": "random direction 5, along [0.75 0.4 1], 54° from pointing at a bonded neighbour", "unit_vector": [0.57, 0.306, 0.762], "atoms_near_its_line": [{"element": "In", "ahead_Å": 0.17, "aside_Å": 2.55}, {"element": "In", "ahead_Å": 0.74, "aside_Å": 2.45}, {"element": "In", "ahead_Å": 1.51, "aside_Å": 2.06}, {"element": "P", "ahead_Å": 3.93, "aside_Å": 1.4}, {"element": "In", "ahead_Å": 4.67, "aside_Å": 1.47}]}, "threshold_displacement_energy_in_r²SCAN": {"for_any_lasting_damage": {"eV": 10.4, "between_eV": [9.95, 10.9]}, "for_a_vacancy_and_an_interstitial": {"eV": 13.7, "between_eV": [13.1, 14.3]}, "about": "Each is the middle of the two kicks that it lies between. The second needs an empty site: one that is left over when as many sites as possible are each given an atom of their own, within 0.8 of their shortest bond, or 0.65 for an atom of another element that has a nearer site. The second is usually sought up to three times the first, or 153 eV. The first also counts switched bonds and swapped atoms, if they cost over 0.5 eV. Either counts damage among any of the crystal's elements, and not only the struck one."}, "kicks_tried_in_r²SCAN": [{"kick_eV": 6.91, "outcome": "no damage: the crystal healed", "farthest_move_of_the_struck_atom_Å": 2.46, "most_kinetic_energy_of_another_atom_eV": 0.9, "fs": 284, "steps": 89, "drift_in_energy_as_percent_of_the_kick": 0.6}, {"kick_eV": 8.29, "outcome": "no damage: the crystal healed", "farthest_move_of_the_struck_atom_Å": 2.85, "most_kinetic_energy_of_another_atom_eV": 1.4, "fs": 241, "steps": 70, "drift_in_energy_as_percent_of_the_kick": 0.5}, {"kick_eV": 9.95, "outcome": "no damage: the crystal healed", "farthest_move_of_the_struck_atom_Å": 4.21, "most_kinetic_energy_of_another_atom_eV": 1.5, "fs": 586, "steps": 140, "drift_in_energy_as_percent_of_the_kick": 2.8}, {"kick_eV": 10.9, "outcome": "damage with no empty site (atoms between sites or sharing one: 1 In and 1 P)", "farthest_move_of_the_struck_atom_Å": 5.47, "most_kinetic_energy_of_another_atom_eV": 0.6, "stored_energy_eV": 3.16, "fs": 1669, "steps": 342, "drift_in_energy_as_percent_of_the_kick": -5.0}, {"kick_eV": 11.9, "outcome": "damage with no empty site (atoms between sites or sharing one: 1 In and 1 P)", "farthest_move_of_the_struck_atom_Å": 5.6, "most_kinetic_energy_of_another_atom_eV": 0.7, "stored_energy_eV": 3.78, "fs": 1067, "steps": 230, "drift_in_energy_as_percent_of_the_kick": 3.0}, {"kick_eV": 13.1, "outcome": "no damage: the crystal healed", "farthest_move_of_the_struck_atom_Å": 5.54, "most_kinetic_energy_of_another_atom_eV": 1.4, "fs": 533, "steps": 145, "drift_in_energy_as_percent_of_the_kick": -1.9}, {"kick_eV": 14.3, "outcome": "damage (empty sites: 1 P; atoms between sites or sharing one: 1 P)", "farthest_move_of_the_struck_atom_Å": 6.74, "most_kinetic_energy_of_another_atom_eV": 1.0, "stored_energy_eV": 5.96, "fs": 1452, "steps": 312, "drift_in_energy_as_percent_of_the_kick": -1.3}], "course_of_the_weakest_damaging_kick_in_r²SCAN": {"kick_eV": 10.9, "columns": ["fs", "the struck atom's distance from its site, Å", "its kinetic energy, eV", "the cell's potential energy, eV"], "rows": [[4.05, 0.33, 10.44, 0.46], [5.44, 0.44, 10.13, 0.77], [8.3, 0.67, 9.38, 1.52], [11.28, 0.89, 8.58, 2.29], [17.62, 1.33, 7.46, 3.27], [26.07, 1.88, 6.47, 4.05], [39.92, 2.63, 3.54, 6.93], [59.66, 3.39, 1.78, 8.47], [86.82, 4.12, 0.86, 8.32], [133.29, 4.77, 0.77, 8.04], [195.83, 5.32, 0.69, 8.18], [289.74, 5.0, 0.44, 8.69], [435.84, 4.49, 0.17, 7.32], [654.97, 4.49, 0.13, 7.34], [978.46, 4.12, 0.14, 6.59], [1465.35, 3.86, 0.66, 4.87]], "highest_potential_energy": {"eV": 8.9, "as_percent_of_the_kick": 82, "fs": 102.1, "the_struck_atom's_distance_from_its_site_Å": 4.41}, "most_kinetic_energy_of_another_atom": {"element": "In", "eV": 0.63, "fs": 164.5}, "closest_approaches_Å": {"In–In": 2.62, "In–P": 2.16, "P–P": 1.91}, "error_of_the_PAW_files_for_two_free_atoms_that_close_as_percent_of_the_kick": {"In–P": -0.2, "P–P": -0.4}}, "what_it_leaves_in_r²SCAN": {"kick_eV": 10.9, "the_struck_atom_ends": "on another site of its own element, 3.9 Å from its start", "empty_sites": [], "atoms_out_of_place": 2, "those_atoms": [{"atom": "another P (number 79)", "moved_Å": 2.59, "nearest_site": "P", "from_that_site_Å": 1.66, "neighbours_Å": [["P", 2.25], ["In", 2.44], ["In", 2.69], ["In", 2.69]]}, {"atom": "another In (number 12)", "moved_Å": 1.18, "nearest_site": "In", "from_that_site_Å": 1.18, "neighbours_Å": [["P", 2.44], ["P", 2.56], ["P", 2.56], ["In", 2.87]]}], "atoms_that_took_a_like_atom's_site": 1, "stored_energy_eV": 3.16, "stored_as_percent_of_the_kick": 29}, "what_the_weakest_kick_that_empties_a_site_leaves_in_r²SCAN": {"kick_eV": 14.3, "the_struck_atom_ends": "between sites, 5.9 Å from its start", "empty_sites": [{"element": "P", "from_the_struck_atom's_site_Å": 0.0}], "atoms_out_of_place": 1, "those_atoms": [{"atom": "the struck P (number 1)", "moved_Å": 5.89, "nearest_site": "P", "from_that_site_Å": 1.83, "from_the_nearest_empty_site_or_its_periodic_image_Å": 5.89, "neighbours_Å": [["P", 2.16], ["In", 2.4], ["In", 3.03], ["In", 3.07], ["In", 3.08]]}], "atoms_that_took_a_like_atom's_site": 0, "stored_energy_eV": 5.96, "stored_as_percent_of_the_kick": 42}, "energies_by_method": {"about": "Single points in VASP, without spin, on the r²SCAN structures from the kick of 10.9 eV, each less the perfect cell's energy in the same method. They show how far the methods agree on the energies behind the threshold, and aren't thresholds themselves.", "potential_energy_of_its_highest_frame": {"r²SCAN": {"eV": 8.9}, "PBEsol": {"eV": 7.92, "percent_over_r²SCAN": -10.9}, "RPBE": {"eV": 8.34, "percent_over_r²SCAN": -6.3}, "HSE06": {"eV": 8.98, "percent_over_r²SCAN": 0.9}, "with_other_settings": {"r²SCAN on four k-points": {"eV": 8.82, "percent_over_r²SCAN": -0.8}}, "the_methods_agree_on_its_sign": true}, "energy_stored_in_the_relaxed_damage": {"r²SCAN": {"eV": 3.16}, "PBEsol": {"eV": 2.78, "percent_over_r²SCAN": -12.1}, "RPBE": {"eV": 2.88, "percent_over_r²SCAN": -8.7}, "HSE06": {"eV": 3.22, "percent_over_r²SCAN": 2.0}, "with_other_settings": {"r²SCAN on four k-points": {"eV": 3.13, "percent_over_r²SCAN": -0.7}}, "the_methods_agree_on_its_sign": true}, "spin": "In r²SCAN, a start from parallel moments on the atoms around the damage finds no lower state with spin."}, "projectiles_from_r²SCAN's_threshold_for_any_damage": {"about": "The least energy with which each could hand a free atom of this element 10.4 eV, in one head-on collision. These aren't a real ion's thresholds: it loses energy on its way in and pushes on several atoms at once, but in a compound can hand on more by way of another element's atom.", "ions_eV": {"H": 85.2, "He": 25.7, "B": 13.6, "F": 11.0, "Ar": 10.6, "As": 12.6, "Xe": 16.8}, "electron_keV": 130.0}, "doubts": ["Some of these results are doubtful; see the notes after them."], "structures": {"about": "Lengths are in Å, positions are Cartesian, and atoms are counted from 0.", "primitive_cell": {"symbols": ["In", "P"], "cell": [[0.0, 2.951, 2.951], [2.951, 0.0, 2.951], [2.951, 2.951, 0.0]], "positions": [[5.9021, 2.951, 2.951], [1.4755, 1.4755, 1.4755]]}, "struck_atom_of_the_primitive_cell": 1, "supercell_in_primitive_vectors": [[-5, 2, 2], [-2, 5, -1], [2, 1, -5]], "struck_atom_of_the_supercell": {"number": 1, "starts_at": [16.231, -10.329, -1.476]}, "supercell_after_the_kick_of_10.9_eV": {"symbols": ["In", "P", "In", "P", "In", "P", "In", "P", "In", "P", "In", "P", "In", "P", "In", "P", "In", "P", "In", "P", "In", "P", "In", "P", "In", "P", "In", "P", "In", "P", "In", "P", "In", "P", "In", "P", "In", "P", "In", "P", "In", "P", "In", "P", "In", "P", "In", "P", "In", "P", "In", "P", "In", "P", "In", "P", "In", "P", "In", "P", "In", "P", "In", "P", "In", "P", "In", "P", "In", "P", "In", "P", "In", "P", "In", "P", "In", "P", "In", "P", "In", "P", "In", "P", "In", "P", "In", "P", "In", "P", "In", "P", "In", "P", "In", "P", "In", "P", "In", "P", "In", "P", "In", "P", "In", "P", "In", "P", "In", "P", "In", "P", "In", "P", "In", "P", "In", "P", "In", "P", "In", "P", "In", "P", "In", "P", "In", "P", "In", "P", "In", "P", "In", "P", "In", "P", "In", "P", "In", "P", "In", "P", "In", "P"], "cell": [[11.8041, -8.8531, -8.8531], [11.8041, -8.8531, 8.8531], [-11.8041, -8.8531, 8.8531]], "positions": [[20.78, -8.84, 0.02], [16.65, -7.6, 1.26], [20.81, -11.87, 3.03], [16.23, -13.23, 1.43], [20.62, -14.74, 5.92], [16.24, -16.21, 4.41], [23.65, -11.82, 5.96], [19.18, -13.27, 4.42], [20.64, -17.72, 8.84], [16.23, -19.22, 7.34], [14.75, -5.95, -2.92], [10.23, -7.33, -4.49], [14.26, -9.61, -0.76], [10.31, -10.33, -1.48], [17.93, -5.81, -0.04], [13.18, -7.44, -1.56], [14.75, -11.76, 2.9], [10.23, -13.34, 1.52], [17.93, -8.89, 3.04], [13.18, -10.41, 1.41], [14.76, -14.73, 5.88], [10.39, -16.25, 4.4], [17.69, -11.8, 5.88], [13.3, -13.24, 4.4], [20.7, -8.91, 5.95], [16.26, -10.31, 4.38], [14.78, -17.71, 8.85], [10.39, -19.19, 7.37], [17.69, -14.72, 8.89], [13.31, -16.24, 7.36], [20.64, -11.81, 8.89], [16.23, -13.27, 7.37], [14.77, -20.68, 11.82], [10.39, -22.16, 10.31], [11.77, -5.96, -0.03], [7.35, -7.36, -1.45], [8.82, -11.79, 2.96], [4.44, -13.3, 1.5], [11.77, -8.87, 2.89], [7.35, -10.3, 1.49], [14.81, -6.11, 2.75], [10.28, -7.37, 1.48], [9.01, -14.67, 5.84], [4.43, -16.27, 4.48], [11.85, -11.74, 5.88], [7.38, -13.29, 4.44], [14.79, -8.84, 5.87], [10.31, -10.31, 4.42], [17.72, -5.9, 5.9], [13.31, -7.43, 4.34], [11.86, -14.75, 8.84], [7.64, -16.1, 7.38], [14.76, -11.78, 8.85], [10.42, -13.22, 7.37], [17.7, -8.88, 8.86], [13.3, -10.27, 7.37], [11.86, -17.73, 11.81], [7.63, -19.18, 10.45], [14.76, -14.68, 11.88], [10.41, -16.21, 10.35], [5.89, -8.81, 2.98], [1.51, -10.35, 1.47], [8.82, -5.89, 2.97], [4.4, -7.34, 1.51], [11.84, -3.01, 2.94], [7.33, -4.38, 1.54], [5.89, -11.82, 5.9], [1.49, -13.3, 4.46], [8.84, -8.82, 5.89], [4.42, -10.33, 4.44], [11.84, -5.91, 5.85], [7.33, -7.31, 4.47], [8.89, -11.76, 8.8], [4.46, -13.33, 7.39], [11.81, -8.8, 8.84], [7.37, -10.32, 7.35], [14.78, -5.91, 8.85], [10.32, -7.33, 7.36], [8.91, -14.75, 11.81], [4.82, -18.04, 8.51], [11.76, -11.81, 11.74], [7.48, -13.21, 10.35], [14.74, -8.88, 11.83], [10.32, -10.28, 10.29], [11.76, -14.82, 14.75], [7.48, -16.21, 13.35], [5.86, -2.9, 3.06], [1.49, -4.41, 1.47], [8.82, -0.02, 3.02], [4.42, -1.48, 1.49], [2.95, -8.86, 5.92], [-1.39, -10.34, 4.48], [5.86, -5.8, 5.95], [1.49, -7.38, 4.44], [8.85, -2.93, 5.93], [4.32, -4.28, 4.57], [2.99, -11.83, 8.86], [-1.49, -13.29, 7.4], [5.89, -8.85, 8.83], [1.5, -10.33, 7.43], [8.82, -5.83, 8.83], [4.42, -7.36, 7.37], [11.86, -2.97, 8.83], [7.29, -4.28, 7.44], [5.92, -11.81, 11.8], [1.5, -13.36, 10.28], [8.8, -8.84, 11.75], [4.45, -10.33, 10.32], [11.83, -5.92, 11.81], [7.35, -7.35, 10.28], [8.85, -11.81, 14.75], [4.44, -13.41, 13.15], [11.68, -8.84, 14.63], [7.37, -10.32, 13.28], [8.8, -14.81, 17.72], [4.45, -16.24, 16.22], [5.9, 2.92, 2.99], [1.51, 1.48, 1.49], [2.79, -2.78, 6.08], [-1.46, -4.42, 4.44], [5.95, 0.21, 6.13], [1.37, -1.48, 4.35], [0.0, -8.87, 8.91], [-4.44, -10.36, 7.39], [2.94, -5.88, 8.82], [-1.49, -7.42, 7.42], [5.94, -2.72, 9.05], [1.37, -4.5, 7.37], [2.97, -8.85, 11.79], [-1.48, -10.35, 10.38], [5.9, -5.87, 11.77], [1.51, -7.37, 10.33], [2.99, -11.88, 14.67], [-1.48, -13.27, 13.29], [5.9, -8.84, 14.76], [1.52, -10.37, 13.24], [5.9, -11.8, 17.72], [1.52, -13.31, 16.19], [-0.12, -3.07, 8.87], [-4.43, -4.43, 7.39], [0.03, -5.89, 11.79], [-4.45, -7.43, 10.36], [0.05, -8.88, 14.73], [-4.51, -10.26, 13.43]]}}, "notes_on_the_results": {"doubts": ["At 10.9 eV the total energy drifted by -0.5 eV, or 5% of the kick.", "At 11.9 eV a site of P is filled only by an atom of In that is 0.51 bonds from it, and could also be called empty, so the threshold for a vacancy may rest on our rule for an empty site."]}, "run_times": ["r²SCAN relaxation of the crystal's own cell in VASP (2 atoms): 157 s on 16 vCPUs (AMD EPYC).", "r²SCAN relaxation in VASP (144 atoms): 1,391 s on 32 vCPUs (AMD EPYC).", "a leg of a r²SCAN trajectory in VASP, 30 runs (144 atoms): 1,437 to 7,755 s each on 32 vCPUs (AMD EPYC, Intel Xeon).", "r²SCAN relaxation after a trajectory, in VASP, 4 runs (144 atoms): 1,151 to 5,588 s each on 32 vCPUs (AMD EPYC).", "single points in VASP (r²SCAN, PBEsol, RPBE), 3 runs (144 atoms): 558 to 1,194 s each on 32 vCPUs (AMD EPYC).", "single point in VASP (r²SCAN), 4 runs (144 atoms): 1,059 to 2,100 s each on 32 vCPUs (AMD EPYC, Intel Xeon).", "single points in VASP (r²SCAN, HSE06), 3 runs (144 atoms): 11,129 to 13,390 s each on 32 vCPUs (AMD EPYC, Intel Xeon).", "r²SCAN single point in VASP, with Bader's charges by critic2 (144 atoms): 715 s on 32 vCPUs (AMD EPYC)."]}